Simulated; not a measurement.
{"formula": "MgCr2Ir3", "space_group": "P4/mmm", "property": "relaxed structure and formation energy", "method": {"name": "r²SCAN", "program": "dft", "known_error": "On magnetic metals in our tests, it missed measured formation enthalpies by 0.08 eV per atom and volumes by 2% on average. Its competing phases and elements may have used any of our builds. Put on one zero, their energies agreed within 0.13 meV per atom in nine of ten, but about one magnetic run in fifty ended in another state."}, "notes": ["A learned potential took the relaxation's first steps, and DFT finished it. No distortion of lower symmetry was looked for, except any that an order of spins or orbitals brings, so the crystal may be unstable against one.", "The values with spin–orbit coupling rest on a further run, with no atom moved and the spins started along c. All the others leave it out.", "The hull is built from a list of measured and predicted phases of these elements, in the same method. Most of those were relaxed by a learned potential and then loosely by DFT, which in a few left the potential's cell as it was.", "In our tests the cohesive energies of 22 transition metals missed by 0.4 eV per atom on average, and a compound carries its elements' errors in proportion.", "The states at the Fermi level are averaged over about 0.1 eV.", "A label such as Ir1 counts that element's sites, in the structure's order.", "The formation energy is relative to hcp Mg, antiferromagnetic bcc Cr and fcc Ir.", "Our list of phases has no other structure of this formula, so none was compared.", "r²SCAN puts the magnetic metals Cr, Fe and Co too low in energy beside many of their compounds, so one that has been made can seem unstable, most of all where that element is among its competing phases. In our tests, the formation energies of CoSb, Co₂P, Zr₂Co, HfCo₂, FeGe, FeSi and Cr₃Si lay about 0.1 to 0.2 eV per atom above measured ones, but those of Pt's alloys with Cr or Fe (CrPt₃, FePt, FePt₃ and Fe₃Pt) lay about as far below.", "r²SCAN can give a metal moments that are too large, or that the real one lacks, and can choose the wrong order."], "values": {"formation_energy_eV_per_atom": -0.267, "energy_above_hull_meV_per_atom": 33, "cohesive_energy_eV_per_atom": 5.28, "band_gap_eV": 0.0, "states_at_fermi_level_per_eV_per_atom": 0.68, "unenhanced_sommerfeld_coefficient_mJ_per_K2_per_mol_of_atoms": 1.6, "density_g_per_cm3": 13.86, "volume_Å3_per_atom": 14.08, "magnetic_order": "antiferromagnetic", "kind_of_order_is_decided_in_this_method": true, "net_moment_μB_per_formula_unit": 0.0, "formation_energy_with_spin_orbit_eV_per_atom": -0.265, "band_gap_with_spin_orbit_eV": 0.0, "states_at_fermi_level_with_spin_orbit_per_eV_per_atom": 0.69, "dimensions_of_bonding": 3, "is_polar": false, "nearest_neighbours_Å": {"Cr–Ir": 2.59, "Mg–Ir": 2.77}, "neighbours": {"Mg": "8 Ir at 2.77 Å and 4 Mg at 2.78 Å [cuboctahedron]", "Cr": "8 Ir (4 at 2.59 and 4 at 2.67 Å) and 4 Cr at 2.78 Å [cuboctahedron]", "Ir1": "8 Cr at 2.67 Å and 4 Ir at 2.78 Å [cuboctahedron]", "Ir2": "4 Cr at 2.59 Å, 4 Mg at 2.77 Å and 4 Ir at 2.78 Å [cuboctahedron]"}, "shortest_distances_of_other_pairs_Å": {"Mg–Cr": 3.64}, "lowest_mixture_of_other_formulas": [{"formula": "CrIr", "space_group": "Pmma", "share_of_atoms": 0.667, "formation_energy_eV_per_atom": -0.249, "structure_is_by_analogy": true}, {"formula": "MgIr", "space_group": "Cmce", "share_of_atoms": 0.333, "formation_energy_eV_per_atom": -0.401, "structure_is_from": "the Materials Project"}], "energy_above_that_mixture_meV_per_atom": 33}, "structure": {"cell": {"a": 2.784, "c": 10.894}, "sites": [["Mg", "1a", 0, 0, 0], ["Cr", "2g", 0, 0, 0.334], ["Ir", "1d", 0.5, 0.5, 0.5], ["Ir", "2h", 0.5, 0.5, 0.1793]], "relaxed_in": "r²SCAN", "before_relaxation": {"source": "a calculated one from the Alexandria database", "space_group": "P4/mmm", "cell": {"a": 2.745, "c": 11.102}, "sites": [["Mg", "1a", 0, 0, 0], ["Cr", "2g", 0, 0, 0.3356], ["Ir", "1d", 0.5, 0.5, 0.5], ["Ir", "2h", 0.5, 0.5, 0.1857]]}}, "run_times": {"relaxation_and_ground_state": ["The learned potential PET-OMat, first guess at the structure, which DFT may not use (6 atoms): 10 s on 4 vCPUs (AMD EPYC).", "r²SCAN single point, 12 runs: from 7 s (6 atoms, 98 k-points, spin-polarised) to 26 s (12 atoms, 256 k-points, spin-polarised, light settings) on 4 vCPUs (AMD EPYC), summing to 3.7 min.", "r²SCAN single point, 8 runs (spin-polarised): from 10 s (12 atoms, 256 k-points, light settings) to 31 s (24 atoms, 256 k-points, light settings) on 16 vCPUs (AMD EPYC), summing to 2.2 min.", "r²SCAN relaxation, 5 runs (spin-polarised): from 10 s (6 atoms, 972 k-points, 4 steps) to 22 s (12 atoms, 576 k-points, 4 steps) on 16 vCPUs (AMD EPYC), summing to 82 s.", "r²SCAN single point with band energies (12 atoms, 576 k-points, bands at 119 k-points, spin-polarised): 22 s on 16 vCPUs (AMD EPYC).", "r²SCAN single point with density of states (12 atoms, 144 k-points, 1,152-point k-mesh for the density of states, spin-polarised): 14 s on 16 vCPUs (AMD EPYC).", "r²SCAN+SOC single point with density of states (12 atoms, 144 k-points, 1,152-point k-mesh for the density of states): 38 s on 16 vCPUs (AMD EPYC).", "Together these used 92 vCPU-minutes."]}}